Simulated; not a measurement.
{"formula": "YMgZr2", "space_group": "P4mm", "property": "orbital make-up of the electronic states", "method": {"name": "r²SCAN, with Löwdin's projections of the states", "program": "our DFT code", "known_error": "In our tests on 61 crystals, our DFT code and VASP agreed within 0.05 eV on a centre and 1 point on a share nine times in ten, but another choice of orbitals often changes a share by 10 to 60% of itself, and typically moves a centre by 0.1 eV, or by 0.3 for an early metal's d and 0.7 for a metal's p."}, "notes": ["Our DFT code projects the states on free atoms' orbitals, made orthogonal by Löwdin's method, and our own script averages over energy, so counts and shares are approximate.", "A shell's centre is the mean energy of the middle 80% of its filled states, over all its element's atoms, and its marks are the means around their 10% and 90% points. Its count includes its share of the bonds, so a formally empty shell has one too.", "Energies are from the Fermi level, and states are counted down to −17 eV. A shell may have gaps between its marks, so its centre is a mean and needn't be a level. Weight in a distant band can pull a mark far out, and the centre too.", "Densities of states are of both spins, and are converged to about 5%, except beside narrow peaks and in dips. Those at the Fermi level are averaged over about 0.1 eV, so beside a steep edge they take in its tail.", "The rest of the states lies in shells that aren't named, such as most elements' outer s, or in no orbital, as between the atoms. Most metals' empty p shells aren't projected on, so their neighbours' counts and shares take in part of that weight.", "The d shell of Y is wide enough to take in part of the neighbours' states, so its weight in the filled states and at the Fermi level can be too high."], "caution": "The crystal's structure or ground state is in some doubt; see the notes after the results.", "values": {"filled_shells": {"Y 4d": {"electrons_per_atom": 2.4, "centre_eV": -1.14, "lower_mark_eV": -2.6, "upper_mark_eV": -0.2}, "Zr 4d": {"electrons_per_atom": 3.1, "centre_eV": -1.39, "lower_mark_eV": -2.6, "upper_mark_eV": -0.3}}, "states_at_the_fermi_level_per_eV_per_atom": 1.03, "mean_states_per_eV_per_atom_in_ranges_from_the_fermi_level": {"−1.5 to 0 eV": 1.02, "−0.3 to 0 eV": 1.07, "0 to 0.3 eV": 1.13, "0 to 1.5 eV": 1.23}, "shares_at_the_fermi_level_percent": {"Zr 4d": 49, "Y 4d": 30, "the rest": 21}, "states_at_the_fermi_level_per_eV_per_atom_of_its_element": {"Y 4d": 1.24, "Zr 4d": 1.0}}, "structure": {"cell": {"a": 3.258, "c": 9.525}, "sites": [["Y", "1a", 0, 0, 0], ["Mg", "1b", 0.5, 0.5, 0.2657], ["Zr", "1a", 0, 0, 0.5075], ["Zr", "1b", 0.5, 0.5, 0.7336]], "relaxed_in": "r²SCAN", "starting_structure": "a calculated one from the Alexandria database"}, "ground_state": {"method": "r²SCAN", "program": "our DFT code", "energy_above_hull_meV_per_atom": 103, "magnetic_order": "ferromagnetic", "kind_of_order_is_decided_in_this_method": false}, "notes_on_the_results": {"notes": ["Within 1.5 eV of the Fermi level the density of states, per eV and atom and averaged over about 0.1 eV, is highest (1.61) at +1.40 eV. Within 1.5 eV of the Fermi level it is lowest (0.68) at −0.55 eV.", "The remaining notes are on the crystal's structure and ground state.", "The magnetic order is undecided, since the lowest states are too close to rank with confidence. DFT often gives a metal weak moments that the real one lacks, so this one's may not be real."]}, "run_times": {"this_property": ["Our DFT code, r²SCAN single point with density of states (4 atoms, 484 k-points, 2,800-point k-mesh for the density of states, spin-polarised): 77 s on 4 vCPUs (AMD EPYC)."]}}